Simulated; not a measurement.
{"formula": "MnNi2Al5", "space_group": "I4/mmm", "property": "relaxed structure and formation energy", "method": {"name": "r²SCAN", "program": "dft", "known_error": "On magnetic metals in our tests, it missed measured formation enthalpies by 0.08 eV per atom and volumes by 2% on average. Its competing phases and elements may have used any of our builds. Put on one zero, their energies agreed within 0.13 meV per atom in nine of ten, but about one magnetic run in fifty ended in another state."}, "notes": ["A learned potential took the relaxation's first steps, and DFT finished it. No distortion of lower symmetry was looked for, except any that an order of spins or orbitals brings, so the crystal may be unstable against one.", "The hull is built from a list of measured and predicted phases of these elements, in the same method. Most of those were relaxed by a learned potential and then loosely by DFT, which in a few left the potential's cell as it was.", "In our tests the cohesive energies of 22 transition metals missed by 0.4 eV per atom on average, and a compound carries its elements' errors in proportion.", "The states at the Fermi level are averaged over about 0.1 eV.", "A label such as Al1 counts that element's sites, in the structure's order.", "The formation energy is relative to antiferromagnetic δ-Mn (lower in r²SCAN than its usual form), ferromagnetic fcc Ni and fcc Al.", "Our list of phases has no other structure of this formula, so none was compared.", "r²SCAN can give a metal moments that are too large, or that the real one lacks, and can choose the wrong order."], "values": {"formation_energy_eV_per_atom": -0.442, "energy_above_hull_meV_per_atom": 56, "cohesive_energy_eV_per_atom": 4.25, "band_gap_eV": 0.0, "states_at_fermi_level_per_eV_per_atom": 0.23, "unenhanced_sommerfeld_coefficient_mJ_per_K2_per_mol_of_atoms": 0.54, "density_g_per_cm3": 4.84, "volume_Å3_per_atom": 13.16, "magnetic_order": "ferromagnetic", "kind_of_order_is_decided_in_this_method": true, "net_moment_μB_per_formula_unit": 2.69, "dimensions_of_bonding": 3, "is_polar": false, "nearest_neighbours_Å": {"Ni–Al": 2.45, "Mn–Al": 2.73}, "neighbours": {"Mn": "12 Al (4 at 2.73 and 8 at 2.76 Å) [cuboctahedron]", "Ni": "8 Al (4 at 2.45 and 4 at 2.50 Å) and 4 Ni at 2.73 Å [cuboctahedron]", "Al1": "4 Mn at 2.73 Å and 8 Al at 2.76 Å [cuboctahedron]", "Al2": "4 Ni (2 at 2.45 and 2 at 2.50 Å), 6 Al (4 at 2.73 and 2 at 2.76 Å) and 2 Mn at 2.76 Å"}, "shortest_distances_of_other_pairs_Å": {"Mn–Ni": 3.49, "Mn–Mn": 3.86}, "lowest_mixture_of_other_formulas": [{"formula": "Ni2Al3", "space_group": "P-3m1", "share_of_atoms": 0.625, "formation_energy_eV_per_atom": -0.64, "structure_is_from": "the Materials Project"}, {"formula": "Mn3Al5", "space_group": "I4/mmm", "share_of_atoms": 0.267, "formation_energy_eV_per_atom": -0.283, "structure_is_from": "Alexandria"}, {"formula": "Mn3Al10", "space_group": "P6_3/mmc", "share_of_atoms": 0.108, "formation_energy_eV_per_atom": -0.214, "structure_is_from": "the Materials Project"}], "energy_above_that_mixture_meV_per_atom": 56}, "structure": {"cell": {"a": 3.865, "c": 14.099}, "sites": [["Mn", "2a", 0, 0, 0], ["Ni", "4e", 0, 0, 0.2474], ["Al", "2b", 0, 0, 0.5], ["Al", "8g", 0, 0.5, 0.14]], "relaxed_in": "r²SCAN", "before_relaxation": {"source": "a calculated one from the Alexandria database", "space_group": "I4/mmm", "cell": {"a": 3.896, "c": 14.039}, "sites": [["Mn", "2a", 0, 0, 0], ["Ni", "4e", 0, 0, 0.2479], ["Al", "2b", 0, 0, 0.5], ["Al", "8g", 0, 0.5, 0.139]]}}, "run_times": {"relaxation_and_ground_state": ["The learned potential PET-OMat, first guess at the structure, which DFT may not use (8 atoms): 10 s on 4 vCPUs (AMD EPYC).", "r²SCAN single point, 6 runs (spin-polarised): from 8 s (8 atoms, 100 k-points) to 18 s (8 atoms, 972 k-points) on 4 vCPUs (AMD EPYC), summing to 71 s.", "r²SCAN single point, 5 runs (spin-polarised): from 9 s (16 atoms, 200 k-points, light settings) to 22 s (32 atoms, 242 k-points) on 16 vCPUs (AMD EPYC), summing to 77 s.", "r²SCAN relaxation, 3 runs (spin-polarised): from 9 s (8 atoms, 400 k-points, 6 steps) to 32 s (32 atoms, 98 k-points, 5 steps) on 16 vCPUs (AMD EPYC), summing to 56 s.", "r²SCAN single point with band energies (8 atoms, 972 k-points, bands at 184 k-points, spin-polarised): 13 s on 16 vCPUs (AMD EPYC).", "Together these used 44 vCPU-minutes."]}}